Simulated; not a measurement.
{"formula": "Ra3PbSe4", "space_group": "Cmmm", "property": "refractive index and optical absorption", "method": {"name": "r²SCAN with spin–orbit coupling, by independent particles, with the shift that would give HSE06's gap without the coupling, and without excitons, local fields or phonons", "program": "dft", "known_error": "In our tests it missed 15 measured gaps of compounds of Tl, Pb or Bi by 0.4 eV on average, mostly too low, and eight refractive indices were 4% too high."}, "notes": ["Each transition is smeared by 0.1 eV, which limits how well an onset is placed.", "The remaining notes are on the crystal's structure and ground state.", "Nearly all the compounds of Ra from which the hull is built are copies of like elements' compounds, so a missing competing phase is likelier than usual.", "The gap in r²SCAN+rVV10 is typically 20 to 30% too narrow, by our tests.", "With spin–orbit coupling a gap in r²SCAN+rVV10 is usually too narrow, so it needn't be nearer the real one than the gap without."], "values": {"refractive_index_at_long_wavelengths": 2.5, "electronic_permittivity": 6.26, "refractive_index_at_589_nm": 2.82, "refractive_index_at_589_nm_by_polarisation": {"along a": 2.78, "along b": 2.79, "along c": 2.9}, "birefringence_at_long_wavelengths": 0.047, "birefringence_at_589_nm": 0.114, "abbe_number": null, "onset_of_direct_absorption_at_1_per_μm_eV": 2.41, "onset_above_band_gap_eV": 0.12, "onset_of_direct_absorption_at_10_per_μm_eV": 2.76, "direct_absorption_at_589_nm_per_μm": 0, "efficiency_of_an_ideal_solar_cell_0.5_μm_thick_by_direct_absorption_percent": 13.3}, "structure": {"cell": {"a": 9.387, "b": 13.277, "c": 4.709}, "sites": [["Ra", "2a", 0, 0, 0], ["Ra", "4f", 0.25, 0.25, 0.5], ["Pb", "2b", 0.5, 0, 0], ["Se", "4h", 0.2635, 0, 0.5], ["Se", "4i", 0, 0.2574, 0]], "relaxed_in": "r²SCAN+rVV10", "starting_structure": "a guess, made by putting other elements into another crystal's structure, with its cell estimated from like compounds, by learned potentials and a fit to DFT's volumes"}, "ground_state": {"method": "r²SCAN+rVV10", "program": "dft", "energy_above_hull_meV_per_atom": 34, "magnetic_order": "none"}, "notes_on_the_results": {"notes": ["Every transition is moved up by 0.29 eV, which without the coupling would make the least direct gap 2.83 eV, as in HSE06. The coupling narrows r²SCAN's least direct gap by 0.43 eV, to 2.11 eV, which the shift makes 2.40 eV. It narrows r²SCAN's band gap by 0.52 eV, and the same change turns the 2.81 eV in HSE06 into 2.29 eV.", "Some polarisation reaches 1 per μm at 2.40 eV, and at 2.54 eV all of them do, a spread of 0.15 eV. By axis, it is first reached at 2.42 eV along a, 2.54 eV along b and 2.40 eV along c.", "Up to 9 eV, the mean ε₂, smoothed by 0.1 eV, has peaks of 7.3 at 3.3 eV, 8.6 at 4.8 eV and 5.0 at 6.9 eV.", "The mean index rises by 0.4469 from 656 to 486 nm, for an Abbe number of 4.1, which doesn't count, since the crystal absorbs at or near those wavelengths.", "Sunlight (AM1.5G) offers 9.1 mA/cm² above the band gap of 2.29 eV, of which a film 500 nm thick on a mirror, with no reflection at its front, absorbs 7.3 by direct transitions. With only the radiative loss of a perfect absorber with that gap, a film's efficiency would be 13.3%.", "Without the coupling, by the same functional and shift, absorption would reach 1 per μm at 2.89 eV, which is 0.08 eV above its band gap of 2.81 eV; the spread between polarisations would be 0.28 eV; the index at 589 nm would be 2.67; the Abbe number would be 7.7; a film's efficiency would be 5.8%."]}, "run_times": {"this_property": ["r²SCAN single point, 2 runs (8 atoms): 7 s (32 k-points) and 12 s (120 k-points) on 4 vCPUs (AMD EPYC).", "r²SCAN single point with band energies, 2 runs (8 atoms, 32 k-points): 20 s (bands at 80 k-points) and 22 s (bands at 65 k-points) on 4 vCPUs (AMD EPYC).", "HSE06 single point with band energies (8 atoms, 45 k-points, bands at 8 k-points): 13 s on 32 vCPUs (AMD EPYC).", "r²SCAN+SOC single point with band energies (8 atoms, 32 k-points, with a search for the band edges over many further k-points): 2.0 min on 16 vCPUs (AMD EPYC).", "r²SCAN+SOC single point with independent-particle optics (8 atoms, 105 k-points, 2,835-point k-mesh for the optics, 130 empty bands): 21 min on 32 vCPUs (AMD EPYC).", "r²SCAN single point with independent-particle optics (8 atoms, 105 k-points, 2,835-point k-mesh for the optics, 65 empty bands): 1.8 min on 16 vCPUs (AMD EPYC).", "r²SCAN single point with independent-particle optics (8 atoms, 54 k-points, 65 empty bands, k·p interpolation between the k-points): 3.6 min on 4 vCPUs (AMD EPYC).", "Together these used 12 vCPU-hours."]}}